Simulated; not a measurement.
{"formula": "HgCl", "space_group": "I4/mmm", "property": "the band gap in the modified Becke–Johnson potential, a semilocal stand-in for a hybrid", "method": {"name": "the mBJ potential, starting from the crystal as relaxed in r²SCAN+rVV10", "program": "VASP 6.6.1", "run_in": "mBJ", "in_general": "Tran and Blaha's potential (2009) is made for gaps. It is self-consistent on the ground state's structure and magnetic order, without spin–orbit coupling. In our tests against measured gaps, it erred by 0.2 eV without bias for 29 common s–p semiconductors, where r²SCAN was 0.55 too low. mBJ averaged 0.7 too low for wide-gap insulators, 0.4 for empty d shells and 1.3 for copper(I). Open d shells can be far off. VASP gives the potential and its levels, and our own scripts find the band edges.", "caveats": ["The authors of mBJ fitted its two parameters to the measured band gaps of 23 solids, and this crystal may have been among them."]}, "values": {"band_gap_in_mBJ_in_eV": 3.04, "excess_of_the_least_direct_gap_over_the_band_gap_in_mBJ_in_eV": 0.56}, "structure": {"cell": {"a": 4.411, "c": 11.014}, "sites": [["Hg", "4e", 0, 0, 0.1161], ["Cl", "4e", 0, 0, 0.3389]], "relaxed_in": "r²SCAN+rVV10", "starting_structure": "a measured one from the Crystallography Open Database"}, "notes_on_the_results": {"notes": ["Band gap in mBJ, by VASP, on the structure that r²SCAN+rVV10 gave: 3.04 eV, indirect, from the zone-boundary point k = (0.5, 0, 0.5) to a point near k = (0, 0, 0.67). The least direct gap is 3.60 eV, at the zone-boundary point k = (0, 0, 1). Here k is in the reciprocal axes of the conventional cell.", "The potential's strength c, which follows from the cell's mean of |∇ρ|/ρ, is 1.34. Becke and Johnson's own potential has c = 1.", "Band gap in r²SCAN+rVV10 itself, by our DFT code in the ground state: 2.67 eV, indirect, from the zone-boundary point k = (0.5, 0, 0.5) to a point near k = (0.02, 0.02, 0.64)."]}, "run_times": {"this_calculation": ["VASP, mBJ ground state and band-edge search (4 atoms, 75 k-points): 56 s on 16 vCPUs (AMD EPYC)."]}}